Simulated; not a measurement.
{"formula": "Sr3V2S8", "space_group": "R-3m", "property": "spin–orbit splittings at the band edges", "method": {"name": "r²SCAN with spin–orbit coupling", "program": "dft", "known_error": "In our tests on 11 semiconductors with no atom heavier than tellurium, r²SCAN's split-off energies were typically 5% under the measured ones (in Carrier and Wei, arXiv:cond-mat/0403409), while its gaps are usually too narrow, and its spin splittings have had only one test against measurement (Sakano et al., arXiv:1205.3005)."}, "notes": ["The bands, and so the gap, were made self-consistent with spin–orbit coupling, with no atom moved.", "The crystal has an inversion, which with time reversal keeps every level twofold, so no band's spins are split.", "Coordinates of k are in the reciprocal axes of the conventional cell.", "The remaining notes are on the crystal's structure and ground state.", "The gap in r²SCAN is typically 20 to 30% too narrow, by our tests."], "structure": {"cell": {"a": 6.613, "c": 25.103}, "sites": [["Sr", "3a", 0, 0, 0], ["Sr", "6c", 0, 0, 0.2068], ["V", "6c", 0, 0, 0.4062], ["S", "6c", 0, 0, 0.3218], ["S", "18h", 0.1597, 0.8403, 0.1039]], "relaxed_in": "r²SCAN", "starting_structure": "a calculated one from the Open Quantum Materials Database"}, "values": {"r²SCAN_gap_without_the_coupling_eV": 1.22, "r²SCAN_gap_with_the_coupling_eV": 1.22, "valence_top_at": "Γ", "conduction_bottom_at": "zone-boundary point k = (0.5, 0, 0.5)", "valence_spin_splitting_meV": 0, "valence_spin_splitting_coefficient_α_eV_Å": 0, "conduction_spin_splitting_meV": 0, "conduction_spin_splitting_coefficient_α_eV_Å": 0}, "ground_state": {"method": "r²SCAN", "program": "dft", "energy_above_hull_meV_per_atom": 51, "magnetic_order": "none"}, "notes_on_the_results": {"notes": ["Without the coupling, neither edge is a threefold level that lies clear of the other bands, so no split-off energy is given."]}, "run_times": {"this_property": ["r²SCAN+SOC single point with band energies (13 atoms, 36 k-points, with a search for the band edges over many further k-points): 11 s on 16 vCPUs (AMD EPYC)."]}}